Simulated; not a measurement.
{"formula": "NiRu3As8", "space_group": "P2/m", "property": "orbital make-up of the electronic states", "method": {"name": "r²SCAN, with Löwdin's projections of the states", "program": "our DFT code", "known_error": "In our tests on 61 crystals, our DFT code and VASP agreed within 0.05 eV on a centre and 1 point on a share nine times in ten, but another choice of orbitals often changes a share by 10 to 60% of itself, and typically moves a centre by 0.1 eV, or by 0.3 for an early metal's d and 0.7 for a metal's p."}, "notes": ["Our DFT code projects the states on free atoms' orbitals, made orthogonal by Löwdin's method, and our own script averages over energy, so counts and shares are approximate.", "A shell's centre is the mean energy of the middle 80% of its filled states, over all its element's atoms, and its marks are the means around their 10% and 90% points. Its count includes its share of the bonds, so a formally empty shell has one too.", "Energies are from the Fermi level, and states are counted down to −12 eV, or −17 for As 4s and As 4p. A shell may have gaps between its marks, so its centre is a mean and needn't be a level. Weight in a distant band can pull a mark far out, and the centre too.", "Densities of states are of both spins, and are converged to about 5%, except beside narrow peaks and in dips. Those at the Fermi level are averaged over about 0.1 eV, so beside a steep edge they take in its tail.", "The rest of the states lies in shells that aren't named, such as most elements' outer s, or in no orbital, as between the atoms. Most metals' empty p shells aren't projected on, so their neighbours' counts and shares take in part of that weight."], "values": {"filled_shells": {"Ni 3d": {"electrons_per_atom": 8.8, "centre_eV": -2.98, "lower_mark_eV": -4.5, "upper_mark_eV": -1.7}, "Ru 4d": {"electrons_per_atom": 7.3, "centre_eV": -3.12, "lower_mark_eV": -5.8, "upper_mark_eV": -1.5}, "As 4s": {"electrons_per_atom": 1.7, "centre_eV": -11.66, "lower_mark_eV": -13.9, "upper_mark_eV": -6.6}, "As 4p": {"electrons_per_atom": 3.3, "centre_eV": -4.19, "lower_mark_eV": -8.0, "upper_mark_eV": -1.6}}, "states_at_the_fermi_level_per_eV_per_atom": 0.38, "mean_states_per_eV_per_atom_in_ranges_from_the_fermi_level": {"−1.5 to 0 eV": 0.31, "−0.3 to 0 eV": 0.2, "0 to 0.3 eV": 0.44, "0 to 1.5 eV": 0.43}, "shares_at_the_fermi_level_percent": {"Ru 4d": 39, "As 4p": 36, "Ni 3d": 15, "As 4s": 8, "the rest": 2}, "states_at_the_fermi_level_per_eV_per_atom_of_its_element": {"Ni 3d": 0.67, "Ru 4d": 0.59, "As 4s": 0.044, "As 4p": 0.2}}, "structure": {"cell": {"a": 5.366, "b": 3.047, "c": 12.258, "beta": 89.94}, "sites": [["Ni", "1a", 0, 0, 0], ["Ru", "1c", 0, 0, 0.5], ["Ru", "2n", 0.4977, 0.5, 0.2457], ["As", "2m", 0.1705, 0, 0.8194], ["As", "2m", 0.1727, 0, 0.3154], ["As", "2n", 0.318, 0.5, 0.063], ["As", "2n", 0.3282, 0.5, 0.5677]], "relaxed_in": "r²SCAN", "starting_structure": "a calculated one, made by putting other elements into a structure from the Materials Project or the Crystallography Open Database and relaxing it with the learned potential PET-OMat"}, "ground_state": {"method": "r²SCAN", "program": "our DFT code", "energy_above_hull_meV_per_atom": 28, "magnetic_order": "none"}, "notes_on_the_results": {"notes": ["Within 1.5 eV of the Fermi level the density of states, per eV and atom and averaged over about 0.1 eV, is highest (1.24) at −1.45 eV. Within 1.5 eV of the Fermi level it is lowest (0.051) at −0.40 eV."]}, "run_times": {"this_property": ["Our DFT code, r²SCAN single point with density of states (12 atoms, 252 k-points, 1,584-point k-mesh for the density of states): 53 s on 16 vCPUs (AMD EPYC)."]}}